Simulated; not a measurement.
{"formula": "Al2GeCl8", "space_group": "C2/m", "property": "band gap", "method": {"name": "HSE06, without phonons or spin–orbit coupling, but for the values that name the coupling", "program": "dft"}, "notes": ["Coordinates of k are in the reciprocal axes of the conventional cell."], "caution": "The crystal's structure or ground state is in some doubt; see the notes after the results.", "values": {"band_gap_eV": 4.71, "gap_type": "indirect", "valence_top_at": "zone-boundary point k = (1, 0, −0.5)", "conduction_bottom_at": "zone-boundary point k = (0, 0, 0.5)", "least_direct_gap_eV": 4.99, "least_direct_gap_at": "zone-boundary point k = (0.5, 0.5, −0.5)", "band_gap_with_spin_orbit_eV": 4.69}, "structure": {"cell": {"a": 12.775, "b": 7.623, "c": 6.117, "beta": 96.39}, "sites": [["Al", "4i", 0.1859, 0, 0.6377], ["Ge", "2a", 0, 0, 0], ["Cl", "4i", 0.1766, 0, 0.2816], ["Cl", "4i", 0.3459, 0, 0.7596], ["Cl", "8j", 0.0981, 0.2209, 0.7489]], "relaxed_in": "r²SCAN+rVV10", "starting_structure": "a calculated one from the Open Quantum Materials Database"}, "ground_state": {"method": "r²SCAN+rVV10", "program": "dft", "energy_above_hull_meV_per_atom": 46, "band_gap_eV": 4.0, "magnetic_order": "none"}, "notes_on_the_results": {"notes": ["The gap with spin–orbit coupling is HSE06's, less the 0.02 eV that the coupling takes from the gap in r²SCAN on this structure.", "The remaining notes are on the crystal's structure and ground state.", "The crystal's relaxation moved far from the starting structure."], "on_the_method": {"known_error": "In our tests on ten ionic halides to which it gave 4 to 6 eV, HSE06 was 1.1 to 2.6 eV narrower than the measured band gap."}}, "run_times": {"this_property": ["HSE06 single point with band energies (11 atoms, 3×3×3 k-mesh, bands at 6 k-points): 16 s on 16 vCPUs (Intel Xeon).", "r²SCAN single point, 2 runs (11 atoms): 9 s (30 k-points) and 17 s (126 k-points) on 4 vCPUs (Intel Xeon).", "r²SCAN single point with band energies (11 atoms, 30 k-points, bands at 79 k-points): 9 s on 16 vCPUs (Intel Xeon).", "r²SCAN single point with band energies, 2 runs (11 atoms, 30 k-points): 18 s (bands at 33 k-points) and 20 s (bands at 15 k-points) on 4 vCPUs (Intel Xeon).", "r²SCAN+SOC single point with band energies (11 atoms, 30 k-points, with a search for the band edges over many further k-points): 15 s on 16 vCPUs (Intel Xeon).", "Together these used 15 vCPU-minutes.", "Of these, the runs added for a study of the band edges with spin–orbit coupling (methods run: r²SCAN, r²SCAN+SOC) used 11 vCPU-minutes.", "A calculation may also rest on runs that weren't added for it."]}}